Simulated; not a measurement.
{"formula": "Pt5TlAs", "space_group": "P4/mmm", "property": "optical response and colour of a metal", "method": {"name": "r²SCAN", "program": "dft", "known_error": "In our tests on 21 metals, its reflectance near 633 nm missed the measured one by 4 percentage points in the median, but by 19 to 28 in copper, TiN and AuAl₂, and in an earlier test by 38 in VN."}, "notes": ["The spectrum is that of independent particles, without local fields or spin–orbit coupling. The free electrons' damping isn't calculated, but taken as 0.1 eV. The transitions between bands are smeared by 0.1 eV, and their lifetimes, which would smooth peaks and dips, are left out.", "A reflectance is a flat surface's at normal incidence, and the colour is that of its mirror reflection in daylight. They and ε are means over polarisations. The film is free-standing and has that mean ε, and the sunlight is AM1.5G. The sphere is far smaller than the wavelength, and a value for a range is a mean over photon energy.", "The lowest plasmon is taken as the first energy at which ε₁ rises through zero with an ε₂ under 2, or under 5 if that zero is sharp. The strongest peak of energy loss can lie far higher. Over 8 eV ε₁ often grazes zero, so the plasmon can be many eV wide, and another zero could have counted. Its energy hasn't been tested against measurement."], "values": {"unscreened_plasma_energy_of_free_electrons_eV": 2.99, "least_unscreened_plasma_energy_over_polarisations_eV": 2.78, "polarisation_of_plasmon_and_onset": "along c", "lowest_plasmon_eV": 20.02, "interband_onset_eV": null, "reflectance_percent": {"450 nm": 58, "550 nm": 64, "633 nm": 63, "650 nm": 63}, "permittivity_at_633_nm": {"ε1": -2.1, "ε2": 35}, "interband_ε2": {"0.5 eV": 12, "0.75 eV": 25, "1 eV": 51, "1.25 eV": 54, "1.5 eV": 39, "2 eV": 34, "3 eV": 14, "5 eV": 7.2}, "plasmonic_quality_−ε1/ε2_at_633_nm": 0.06, "colour_CIELAB": {"L*": 84, "a*": -2, "b*": 4, "C*": 5}, "sunlight_absorbed_by_an_opaque_piece_percent": 38, "daylight_through_a_10_nm_film_percent": 14, "width_of_hyperbolic_range_eV": 0.0, "absorption_of_a_small_sphere_in_water_um2_per_um3": {"400 to 700 nm": 13, "700 to 1350 nm": 2.8}, "mean_interband_ε2_from_800_to_2500_nm": 39}, "structure": {"cell": {"a": 4.035, "c": 7.202}, "sites": [["Pt", "1a", 0, 0, 0], ["Pt", "4i", 0, 0.5, 0.2912], ["Tl", "1c", 0.5, 0.5, 0], ["As", "1b", 0, 0, 0.5]], "relaxed_in": "r²SCAN", "starting_structure": "a calculated one from the Materials Project"}, "ground_state": {"method": "r²SCAN", "program": "dft", "energy_above_hull_meV_per_atom": 35, "magnetic_order": "none"}, "notes_on_the_results": {"notes": ["The free electrons' plasma energy is 2.99 eV (2.8 across c and 3.4 along c). The plasmon is given for light polarised along c, where the crystal conducts best. That polarisation's ε₁ first rises through zero at 0.42 eV, but with an ε₂ of 19 that is too damped to count as a plasmon. The lowest zero that is sharp, or has little loss, is the plasmon at 20.02 eV.", "Up to 8 eV, the mean ε₂ of the transitions between bands has a local peak of 59 at 1.2 eV. For light polarised along c, the ε₂ of the transitions between bands is already over 1 at 0.3 eV, the lowest energy that is looked at, so no onset is given. A clear window, in which it stays under 1 just above the plasmon, is looked for only where the plasmon lies under 5 eV.", "The absorption of a small sphere of it in water has no strong, clear peak between 0.5 and 5 eV, but rises to 55 μm² per μm³ by 5 eV. The sphere's plasmon needs ε₁ near −3.5 and a small ε₂.", "From 6.01 eV to 6.97 eV, ε₁ is negative for one polarisation and positive for another, and that is the widest of several such stretches. But to count as hyperbolic it has to be larger in size than ε₂ in both, and no such range is 0.05 eV wide. Within that stretch it comes nearest at 6.31 eV, where ε is −1.3 + 7.4i across c and 1.5 + 8.2i along c."]}, "run_times": {"this_property": ["r²SCAN single point with independent-particle optics (7 atoms, 486 k-points, 61 empty bands): 8.8 min on 4 vCPUs (AMD EPYC)."]}}